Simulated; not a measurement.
{"material": "amorphous Al₀.₆Ca₀.₄O₁.₃ on GaN", "family": "amorphous insulators on GaN and silicon carbide", "design": {"channel": "GaN", "host": "Al", "guest": "Ca", "share": 0.4, "nitrogen": 0}, "what": "one cell of amorphous Al₀.₆Ca₀.₄O₁.₃", "formula": "Al30Ca20O65", "method": "Quenched from the melt with the learned potential PET-MAD, which also gave the vibrations, and relaxed with its cell in r²SCAN (our DFT code). The gap with vibrations is from one snapshot, so its difference from the gap at rest is noisy. A gap is at Γ. It passes over one filled level for every 20 anions, and up to as many empty ones that are spread over fewer than ten atoms. Our DFT code is version 0.2.0, and VASP is version 6.6.1, in our patched build r10. PET-MAD gives forces in two ways, as the gradient of its energy and by a quicker direct prediction, which needn't agree with it. This cell was quenched with the gradient, and the glasses in the method's own check against measurements with the direct forces. The optical permittivity is from r²SCAN in VASP.", "check_against_measurements": {"summary": "Barriers for holes were compared with 18 photoemission values from three groups, mostly of simple oxides on GaN. A change of insulator within one group's values was 0.63 eV off, against 1.03 eV for predicting no change, but among the metal oxides alone it was hardly better than predicting no change. Barriers for electrons failed the same check (1.6 eV off, no better than no change), and oxynitrides, the interface's own dipole and the other properties are unchecked.", "properties": {"barrier for holes": {"bar": "missed, with an error in a change of 0.63 eV, where 0.5 was allowed and predicting no change gives 1.03", "least_change_taken_as_resolved": "0.65 eV"}}, "failed": {"barrier for electrons": "an error in a change of 1.63 eV, against a bar of 0.50 and 1.60 for predicting no change"}}, "known_limit": "Against 12 measured cases on GaN and SiC, ten of this method's conduction edges were within about 0.8 eV, as often high as low. MgO's was about 3 eV too low, and that of an oxide of Al and Ti 1.5 eV too high. So a change in the barrier for electrons between insulators was no better than predicting none.", "caveats": ["By our own rule, a cell is partly crystallised if its cations' strongest Bragg peak is over half a perfect crystal's. Glassy ones have 0.15 to 0.4 of it, and some lie between.", "The hybrid's gaps of these glasses can miss those of real films by about 2 eV either way. Silica's is 9.9 eV against a measured 8.9 (Afanas'ev and Stesmans, 2000), and MgO's barriers on GaN are 2.3 eV for holes and 0.1 for electrons, against a measured 1.2 and 2.8 (Supardan and colleagues, 2019)."], "quench_ps": 13.8, "partly_crystallised": false, "density_g_cm3": 2.855, "optical_permittivity_zz": 2.789, "gap_ev": {"r2scan": 4.007, "hse06": 5.031, "dielectric_dependent_pbe0": 6.792, "dielectric_dependent_pbe0_with_vibrations": 6.761}, "cations": {"Al": {"anions_around": 4.133, "median_bond_angstrom": 1.769}, "Ca": {"anions_around": 5.9, "median_bond_angstrom": 2.413}}, "largest_force_left_ev_angstrom": 0.025, "structure_from_learned_potential": {"lattice_angstrom": [[11.532, 0.0, 0.0], [0.0, 11.532, 0.0], [0.0, 0.0, 11.532]], "sites_fractional": [["Ca", 0.2632, 0.3383, 0.6789], ["Al", 0.6117, 0.9611, 0.7415], ["Al", 0.8623, 0.5738, 0.4578], ["Al", 0.1867, 0.5721, 0.5771], ["Al", 0.3911, 0.8836, 0.9177], ["O", 0.7753, 0.3032, 0.0221], ["O", 0.2924, 0.1489, 0.7339], ["O", 0.6311, 0.8571, 0.6261], ["Al", 0.4711, 0.6857, 0.0986], ["Ca", 0.2866, 0.3599, 0.061], ["O", 0.079, 0.2659, 0.6296], ["O", 0.638, 0.523, 0.1564], ["Al", 0.3207, 0.8093, 0.2045], ["O", 0.7805, 0.9372, 0.8138], ["O", 0.7936, 0.7391, 0.9431], ["O", 0.1113, 0.2209, 0.3767], ["O", 0.8315, 0.7372, 0.6913], ["O", 0.7135, 0.5269, 0.9291], ["O", 0.54, 0.8844, 0.8566], ["Al", 0.0847, 0.7168, 0.4207], ["O", 0.2217, 0.9488, 0.1724], ["Al", 0.1216, 0.4827, 0.8555], ["Al", 0.3431, 0.7628, 0.4472], ["Al", 0.7396, 0.1583, 0.0413], ["Ca", 0.4808, 0.1695, 0.0807], ["Ca", 0.908, 0.3592, 0.6856], ["Ca", 0.7171, 0.5655, 0.7302], ["O", 0.8897, 0.5461, 0.6143], ["O", 0.4414, 0.3691, 0.202], ["Al", 0.4084, 0.1328, 0.6377], ["O", 0.8656, 0.0508, 0.2727], ["Ca", 0.9799, 0.0059, 0.4343], ["Al", 0.0019, 0.1345, 0.6508], ["O", 0.4123, 0.6765, 0.24], ["O", 0.1121, 0.572, 0.9794], ["O", 0.3229, 0.848, 0.5702], ["O", 0.7618, 0.482, 0.386], ["Ca", 0.5009, 0.9529, 0.482], ["O", 0.7378, 0.2633, 0.3174], ["Ca", 0.3986, 0.551, 0.8379], ["O", 0.7087, 0.3471, 0.7787], ["Al", 0.2106, 0.0863, 0.0996], ["O", 0.6737, 0.1119, 0.9135], ["Al", 0.982, 0.6564, 0.6823], ["Al", 0.6816, 0.3766, 0.9266], ["O", 0.2541, 0.4107, 0.8603], ["O", 0.4882, 0.2631, 0.6558], ["O", 0.6966, 0.1039, 0.6872], ["O", 0.0788, 0.8547, 0.3576], ["Al", 0.101, 0.8556, 0.2069], ["Al", 0.0771, 0.3238, 0.4853], ["O", 0.4792, 0.4627, 0.4499], ["O", 0.178, 0.4364, 0.5032], ["O", 0.9855, 0.6144, 0.3734], ["O", 0.1812, 0.7306, 0.1769], ["O", 0.8587, 0.5872, 0.1185], ["Al", 0.6369, 0.2595, 0.678], ["Ca", 0.2656, 0.0758, 0.3501], ["O", 0.4728, 0.6922, 0.4882], ["O", 0.8715, 0.0866, 0.0238], ["O", 0.5394, 0.5812, 0.6927], ["O", 0.5436, 0.3456, 0.9866], ["O", 0.9869, 0.4097, 0.8595], ["O", 0.9233, 0.158, 0.784], ["O", 0.1046, 0.5534, 0.717], ["Ca", 0.1706, 0.8733, 0.6826], ["Ca", 0.0501, 0.5487, 0.1817], ["O", 0.4331, 0.5532, 0.0322], ["Al", 0.7301, 0.1141, 0.294], ["Al", 0.4596, 0.5574, 0.5652], ["Al", 0.8592, 0.806, 0.8255], ["O", 0.3932, 0.0426, 0.9621], ["O", 0.2299, 0.6564, 0.4318], ["O", 0.936, 0.3734, 0.4685], ["Ca", 0.1756, 0.7546, 0.9577], ["O", 0.887, 0.1525, 0.5451], ["O", 0.185, 0.3998, 0.2171], ["Al", 0.5205, 0.4465, 0.1019], ["Ca", 0.5312, 0.2792, 0.4269], ["Al", 0.9476, 0.0382, 0.1455], ["Ca", 0.6071, 0.6078, 0.3486], ["O", 0.0736, 0.013, 0.6076], ["O", 0.3597, 0.8754, 0.3412], ["O", 0.31, 0.1687, 0.1763], ["Ca", 0.4579, 0.7737, 0.6901], ["O", 0.3958, 0.129, 0.483], ["O", 0.6555, 0.103, 0.1573], ["O", 0.2399, 0.9306, 0.8611], ["O", 0.0781, 0.7115, 0.5751], ["O", 0.9926, 0.8982, 0.1165], ["O", 0.9769, 0.3473, 0.1597], ["O", 0.3503, 0.7397, 0.851], ["Al", 0.793, 0.3397, 0.4369], ["Al", 0.7943, 0.0888, 0.8201], ["Al", 0.0884, 0.2786, 0.2349], ["Ca", 0.7995, 0.4119, 0.1926], ["O", 0.1839, 0.1573, 0.9646], ["O", 0.3251, 0.551, 0.6383], ["O", 0.6596, 0.0721, 0.4263], ["O", 0.389, 0.8155, 0.063], ["O", 0.6981, 0.3051, 0.5488], ["O", 0.4855, 0.0112, 0.6724], ["O", 0.615, 0.7341, 0.0892], ["Al", 0.7615, 0.0679, 0.5444], ["Al", 0.7204, 0.6251, 0.0566], ["O", 0.0049, 0.7497, 0.8147], ["O", 0.8272, 0.9319, 0.5286], ["Al", 0.275, 0.0805, 0.868], ["Ca", 0.3229, 0.4909, 0.3232], ["Al", 0.7617, 0.8032, 0.5687], ["Ca", 0.9868, 0.2502, 0.9752], ["Ca", 0.6773, 0.8934, 0.9976], ["Ca", 0.9202, 0.58, 0.9428], ["O", 0.7597, 0.6928, 0.4668], ["O", 0.0725, 0.1328, 0.1625]]}, "structure_after_r2scan": {"lattice_angstrom": [[11.73, -0.216, 0.124], [-0.216, 11.583, 0.3], [0.124, 0.3, 11.362]], "sites_fractional": [["Ca", 0.2583, 0.329, 0.6879], ["Al", 0.6006, 0.9633, 0.7318], ["Al", 0.8624, 0.5912, 0.4544], ["Al", 0.2006, 0.5556, 0.5738], ["Al", 0.3919, 0.8787, 0.9099], ["O", 0.7682, 0.3023, 0.0267], ["O", 0.2979, 0.1454, 0.7179], ["O", 0.6299, 0.8636, 0.6214], ["Al", 0.4636, 0.6801, 0.1037], ["Ca", 0.2965, 0.3614, 0.0679], ["O", 0.0768, 0.2681, 0.6347], ["O", 0.6423, 0.5093, 0.1629], ["Al", 0.3149, 0.8091, 0.1973], ["O", 0.7923, 0.9347, 0.8228], ["O", 0.7875, 0.7355, 0.9545], ["O", 0.1137, 0.2138, 0.3783], ["O", 0.8152, 0.7287, 0.7004], ["O", 0.7103, 0.524, 0.9294], ["O", 0.5403, 0.8801, 0.8529], ["Al", 0.0797, 0.7351, 0.429], ["O", 0.2247, 0.9514, 0.1559], ["Al", 0.12, 0.4917, 0.8485], ["Al", 0.3399, 0.7658, 0.4457], ["Al", 0.7424, 0.1552, 0.0529], ["Ca", 0.4877, 0.1467, 0.0608], ["Ca", 0.9066, 0.3594, 0.6788], ["Ca", 0.7123, 0.5484, 0.7197], ["O", 0.8939, 0.5517, 0.609], ["O", 0.4427, 0.3678, 0.232], ["Al", 0.4124, 0.1317, 0.6197], ["O", 0.8698, 0.0661, 0.2851], ["Ca", 0.9877, 0.0081, 0.4459], ["Al", 0.9966, 0.1362, 0.6611], ["O", 0.39, 0.6714, 0.2414], ["O", 0.1061, 0.5718, 0.975], ["O", 0.3238, 0.8508, 0.5656], ["O", 0.7759, 0.4905, 0.3826], ["Ca", 0.5011, 0.9552, 0.4708], ["O", 0.737, 0.2699, 0.3305], ["Ca", 0.4, 0.5479, 0.8432], ["O", 0.6906, 0.3403, 0.79], ["Al", 0.2071, 0.0904, 0.087], ["O", 0.6746, 0.098, 0.9319], ["Al", 0.9765, 0.6657, 0.6767], ["Al", 0.6728, 0.3748, 0.9359], ["O", 0.2451, 0.4143, 0.8628], ["O", 0.5015, 0.2557, 0.6338], ["O", 0.6942, 0.099, 0.6952], ["O", 0.0963, 0.8723, 0.3561], ["Al", 0.1015, 0.863, 0.2027], ["Al", 0.0829, 0.3173, 0.4831], ["O", 0.4948, 0.4723, 0.4502], ["O", 0.1902, 0.4271, 0.4973], ["O", 0.987, 0.6345, 0.3706], ["O", 0.173, 0.737, 0.1707], ["O", 0.8584, 0.5841, 0.1195], ["Al", 0.6416, 0.2574, 0.6771], ["Ca", 0.2691, 0.0752, 0.3369], ["O", 0.4658, 0.6965, 0.4859], ["O", 0.8742, 0.0958, 0.0336], ["O", 0.5384, 0.5862, 0.6942], ["O", 0.5354, 0.341, 0.0017], ["O", 0.9867, 0.4164, 0.848], ["O", 0.9144, 0.1649, 0.791], ["O", 0.1109, 0.5727, 0.7016], ["Ca", 0.1671, 0.8752, 0.6734], ["Ca", 0.05, 0.5509, 0.184], ["O", 0.4335, 0.5433, 0.0449], ["Al", 0.7346, 0.1214, 0.3067], ["Al", 0.4651, 0.5587, 0.5653], ["Al", 0.8534, 0.7995, 0.8287], ["O", 0.3958, 0.0369, 0.9398], ["O", 0.2163, 0.6654, 0.4533], ["O", 0.95, 0.3707, 0.457], ["Ca", 0.1718, 0.7509, 0.9523], ["O", 0.8883, 0.149, 0.5527], ["O", 0.186, 0.3997, 0.2181], ["Al", 0.5209, 0.438, 0.1183], ["Ca", 0.532, 0.2913, 0.4097], ["Al", 0.9478, 0.0459, 0.1559], ["Ca", 0.6183, 0.6064, 0.3449], ["O", 0.0719, 0.0214, 0.623], ["O", 0.3586, 0.8757, 0.3297], ["O", 0.3148, 0.1728, 0.1489], ["Ca", 0.4562, 0.7723, 0.6854], ["O", 0.4003, 0.1282, 0.464], ["O", 0.656, 0.1068, 0.1752], ["O", 0.244, 0.9181, 0.8505], ["O", 0.0377, 0.7622, 0.5708], ["O", 0.986, 0.9078, 0.1298], ["O", 0.9789, 0.3456, 0.1558], ["O", 0.3529, 0.7312, 0.8541], ["Al", 0.8047, 0.3492, 0.4387], ["Al", 0.7906, 0.0834, 0.8304], ["Al", 0.0856, 0.2789, 0.2351], ["Ca", 0.8041, 0.4073, 0.1904], ["O", 0.1777, 0.1392, 0.9431], ["O", 0.3316, 0.5315, 0.6386], ["O", 0.6652, 0.0709, 0.4401], ["O", 0.3956, 0.8144, 0.0607], ["O", 0.7277, 0.3257, 0.5687], ["O", 0.4792, 0.0077, 0.6617], ["O", 0.61, 0.7197, 0.1029], ["Al", 0.7665, 0.059, 0.553], ["Al", 0.7201, 0.6208, 0.0589], ["O", 0.9934, 0.7403, 0.8167], ["O", 0.8318, 0.9286, 0.5344], ["Al", 0.2748, 0.0687, 0.8534], ["Ca", 0.3245, 0.4861, 0.3283], ["Al", 0.7572, 0.8015, 0.5737], ["Ca", 0.9913, 0.2523, 0.9676], ["Ca", 0.6728, 0.8816, 0.9964], ["Ca", 0.9155, 0.5737, 0.9403], ["O", 0.7531, 0.6952, 0.4701], ["O", 0.0789, 0.1378, 0.1607]]}, "run_times": ["r²SCAN and HSE06 on the channel's crystal in our DFT code (4 atoms): 11 s on 16 vCPUs (Intel Xeon).", "melt and quench of the insulator on the channel with PET-MAD, 10 runs (299 atoms): 815 to 3,025 s each on 16 vCPUs (AMD EPYC, Intel Xeon).", "r²SCAN relaxation of the stack in our DFT code, 10 runs (389 atoms): 316 to 1,166 s each on 16 vCPUs (AMD EPYC, Intel Xeon).", "melt, quench and vibrations of the glass with PET-MAD, on its energy's gradient, 6 runs (115 atoms): 3,771 to 4,023 s each on 4 vCPUs (AMD EPYC).", "r²SCAN relaxation of the glass in our DFT code, 6 runs (115 atoms): 104 to 429 s each on 16 vCPUs (AMD EPYC, Intel Xeon).", "levels of the glass in our DFT code, once with HSE06 and twice with dielectric-dependent PBE0, 6 runs (115 atoms): 161 to 285 s each on 16 vCPUs (AMD EPYC, Intel Xeon)."]}